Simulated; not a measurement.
{"formula": "C36H20F4N10O8", "space_group": "P-1", "property": "electric field gradients and quadrupole couplings", "method": {"name": "r²SCAN+rVV10", "program": "dft", "known_error": "In our tests on 74 crystals, 83 quadrupole couplings of various elements lay typically 10% from the measured ones, and within 25% four times in five, though small ones can be far off."}, "notes": ["The gradients are for atoms at rest. Vzz is the tensor's principal value of largest size. A coupling is the size of eQVzz/h, for the isotope's tabulated quadrupole moment Q (Stone, IAEA, INDC(NDS)-0833, 2021). A site's number counts its element's sites in the structure's order.", "Our tests had no ²H, and no ¹⁴N in a molecule. Where water or a CH₃, NH₃ or NH₄ group turns, a measured coupling is an average, and can be far smaller."], "caution": "Some of these results are doubtful; see the notes after them.", "values": {"sites": {"C1": {"Vzz_1e21_V_per_m2": 4.51, "asymmetry": 0.08}, "C2": {"Vzz_1e21_V_per_m2": 3.54, "asymmetry": 0.29}, "C3": {"Vzz_1e21_V_per_m2": 3.26, "asymmetry": 0.19}, "C4": {"Vzz_1e21_V_per_m2": -2.84, "asymmetry": 0.62}, "C5": {"Vzz_1e21_V_per_m2": 3.59, "asymmetry": 0.28}, "C6": {"Vzz_1e21_V_per_m2": 3.84, "asymmetry": 0.27}, "C7": {"Vzz_1e21_V_per_m2": -2.85, "asymmetry": 0.64}, "C8": {"Vzz_1e21_V_per_m2": -3.71, "asymmetry": 0.59}, "C9": {"Vzz_1e21_V_per_m2": -3.55, "asymmetry": 0.61}, "C10": {"Vzz_1e21_V_per_m2": 2.32, "asymmetry": 0.46}, "C11": {"Vzz_1e21_V_per_m2": 3.73, "asymmetry": 0.26}, "C12": {"Vzz_1e21_V_per_m2": -3.6, "asymmetry": 0.15}, "C13": {"Vzz_1e21_V_per_m2": 4.47, "asymmetry": 0.34}, "C14": {"Vzz_1e21_V_per_m2": 3.97, "asymmetry": 0.47}, "C15": {"Vzz_1e21_V_per_m2": 4.5, "asymmetry": 0.33}, "C16": {"Vzz_1e21_V_per_m2": -3.63, "asymmetry": 0.16}, "C17": {"Vzz_1e21_V_per_m2": -3.62, "asymmetry": 0.21}, "C18": {"Vzz_1e21_V_per_m2": 1.02, "asymmetry": 0.61}, "H1": {"Vzz_1e21_V_per_m2": 2.8, "asymmetry": 0.05, "isotope": "2H", "quadrupole_coupling_size_MHz": 0.193, "highest_NQR_line_MHz": 0.147}, "H2": {"Vzz_1e21_V_per_m2": 2.85, "asymmetry": 0.05, "isotope": "2H", "quadrupole_coupling_size_MHz": 0.197, "highest_NQR_line_MHz": 0.151}, "H3": {"Vzz_1e21_V_per_m2": 2.87, "asymmetry": 0.02, "isotope": "2H", "quadrupole_coupling_size_MHz": 0.198, "highest_NQR_line_MHz": 0.15}, "H4": {"Vzz_1e21_V_per_m2": 2.77, "asymmetry": 0.04, "isotope": "2H", "quadrupole_coupling_size_MHz": 0.191, "highest_NQR_line_MHz": 0.146}, "H5": {"Vzz_1e21_V_per_m2": 2.64, "asymmetry": 0.04, "isotope": "2H", "quadrupole_coupling_size_MHz": 0.182, "highest_NQR_line_MHz": 0.138}, "H6": {"Vzz_1e21_V_per_m2": 2.61, "asymmetry": 0.08, "isotope": "2H", "quadrupole_coupling_size_MHz": 0.18, "highest_NQR_line_MHz": 0.139}, "H7": {"Vzz_1e21_V_per_m2": 2.64, "asymmetry": 0.08, "isotope": "2H", "quadrupole_coupling_size_MHz": 0.182, "highest_NQR_line_MHz": 0.14}, "H8": {"Vzz_1e21_V_per_m2": 2.58, "asymmetry": 0.08, "isotope": "2H", "quadrupole_coupling_size_MHz": 0.179, "highest_NQR_line_MHz": 0.137}, "H9": {"Vzz_1e21_V_per_m2": 2.76, "asymmetry": 0.04, "isotope": "2H", "quadrupole_coupling_size_MHz": 0.191, "highest_NQR_line_MHz": 0.145}, "H10": {"Vzz_1e21_V_per_m2": 2.7, "asymmetry": 0.08, "isotope": "2H", "quadrupole_coupling_size_MHz": 0.187, "highest_NQR_line_MHz": 0.144}, "O1": {"Vzz_1e21_V_per_m2": -22.0, "asymmetry": 0.67, "isotope": "17O", "quadrupole_coupling_size_MHz": 13.6, "highest_NQR_line_MHz": 3.8}, "O2": {"Vzz_1e21_V_per_m2": -22.1, "asymmetry": 0.69, "isotope": "17O", "quadrupole_coupling_size_MHz": 13.7, "highest_NQR_line_MHz": 3.81}, "O3": {"Vzz_1e21_V_per_m2": -22.5, "asymmetry": 0.59, "isotope": "17O", "quadrupole_coupling_size_MHz": 13.9, "highest_NQR_line_MHz": 3.94}, "O4": {"Vzz_1e21_V_per_m2": -22.3, "asymmetry": 0.65, "isotope": "17O", "quadrupole_coupling_size_MHz": 13.8, "highest_NQR_line_MHz": 3.87}, "N1": {"Vzz_1e21_V_per_m2": -2.02, "asymmetry": 0.31, "Vzz_axis": "at 60° to its shortest bond (to O)", "isotope": "14N", "quadrupole_coupling_size_MHz": 1.0, "highest_NQR_line_MHz": 0.829}, "N2": {"Vzz_1e21_V_per_m2": -2.11, "asymmetry": 0.01, "Vzz_axis": "at 61° to its shortest bond (to O)", "isotope": "14N", "quadrupole_coupling_size_MHz": 1.04, "highest_NQR_line_MHz": 0.786}, "N3": {"Vzz_1e21_V_per_m2": -6.08, "asymmetry": 0.92, "Vzz_axis": "towards a neighbouring C", "isotope": "14N", "quadrupole_coupling_size_MHz": 3.0, "highest_NQR_line_MHz": 2.95}, "N4": {"Vzz_1e21_V_per_m2": -2.23, "asymmetry": 0.34, "Vzz_axis": "at 86° to its shortest bond (to C)", "isotope": "14N", "quadrupole_coupling_size_MHz": 1.1, "highest_NQR_line_MHz": 0.921}, "N5": {"Vzz_1e21_V_per_m2": -6.0, "asymmetry": 0.94, "Vzz_axis": "towards a neighbouring C", "isotope": "14N", "quadrupole_coupling_size_MHz": 2.96, "highest_NQR_line_MHz": 2.92}, "F1": {"Vzz_1e21_V_per_m2": 28.4, "asymmetry": 0.14}, "F2": {"Vzz_1e21_V_per_m2": 28.2, "asymmetry": 0.15}}}, "structure": {"cell": {"a": 8.288, "b": 10.539, "c": 10.859, "alpha": 93.16, "beta": 108.82, "gamma": 113.05}, "sites": [["C", "2i", 0.0218, 0.3044, 0.0577], ["C", "2i", 0.1009, 0.2796, 0.9694], ["C", "2i", 0.1344, 0.3566, 0.1921], ["C", "2i", 0.162, 0.7385, 0.5444], ["C", "2i", 0.1608, 0.8501, 0.6171], ["C", "2i", 0.2401, 0.6516, 0.6033], ["C", "2i", 0.2453, 0.8737, 0.7541], ["C", "2i", 0.2914, 0.3143, 0.0155], ["C", "2i", 0.3237, 0.3882, 0.2339], ["C", "2i", 0.3227, 0.6782, 0.7414], ["C", "2i", 0.3277, 0.7913, 0.8178], ["C", "2i", 0.3662, 0.3023, 0.5622], ["C", "2i", 0.395, 0.0618, 0.4278], ["C", "2i", 0.3928, 0.579, 0.8095], ["C", "2i", 0.4126, 0.9529, 0.366], ["C", "2i", 0.4594, 0.7223, 0.2312], ["C", "2i", 0.4666, 0.2315, 0.6306], ["C", "2i", 0.4823, 0.1159, 0.5656], ["H", "2i", 0.0188, 0.2362, 0.8647], ["H", "2i", 0.0809, 0.377, 0.2658], ["H", "2i", 0.0928, 0.913, 0.5695], ["H", "2i", 0.1261, 0.7166, 0.9793], ["H", "2i", 0.2328, 0.5631, 0.5422], ["H", "2i", 0.3636, 0.3003, 0.9523], ["H", "2i", 0.3289, 0.4768, 0.7427], ["H", "2i", 0.3579, 0.5659, 0.8979], ["H", "2i", 0.3896, 0.8128, 0.9252], ["H", "2i", 0.4192, 0.431, 0.3367], ["O", "2i", -0.0031, 0.7828, 0.3498], ["O", "2i", 0.0661, 0.6054, 0.3362], ["O", "2i", 0.165, 0.0572, 0.7774], ["O", "2i", 0.2987, 0.9975, 0.9565], ["N", "2i", 0.0693, 0.7072, 0.4], ["N", "2i", 0.2364, 0.985, 0.8353], ["N", "2i", 0.2871, 0.3681, 0.5133], ["N", "2i", 0.3992, 0.3703, 0.1453], ["N", "2i", 0.4032, 0.6793, 0.1169], ["F", "2i", 0.2915, 0.119, 0.3503], ["F", "2i", 0.322, 0.9113, 0.2334]], "relaxed_in": "r²SCAN+rVV10", "starting_structure": "a measured one from the Crystallography Open Database"}, "ground_state": {"method": "r²SCAN+rVV10", "program": "dft", "energy_above_hull_meV_per_atom": 489, "magnetic_order": "none"}, "notes_on_the_results": {"notes": ["By Löwdin's projections, N3's p orbital along the axis of Vzz holds 1.48 electrons, and the two across it 1.18 each on average; N4's p orbital along the axis of Vzz holds 1.36 electrons, and the two across it 1.21 each on average; N5's p orbital along the axis of Vzz holds 1.47 electrons, and the two across it 1.18 each on average. These counts move charge from anions to cations, so they compare only between sites with like neighbours, and to about 0.03 electron. In our tests such counts followed large changes of a gradient, but not always those of about 10%.", "Where the asymmetry is near 1, Vzz's sign and axis say little.", "The remaining notes are on the crystal's structure and ground state.", "Its volume ends 5% smaller than in the measured structure from which it began. The calculation leaves out thermal and zero-point expansion.", "In r²SCAN+rVV10, a gap as narrow as this crystal's is often half the real one, or less."]}, "run_times": {"this_property": ["r²SCAN+rVV10 single point with electric field gradients (78 atoms, 60 k-points): 96 s on 16 vCPUs (Intel Xeon).", "r²SCAN+rVV10 single point (78 atoms, 60 k-points): 57 s on 16 vCPUs (AMD EPYC).", "Together these used 41 vCPU-minutes."]}}